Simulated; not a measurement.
{"formula": "USb2", "space_group": "P4/nmm", "property": "plasma frequency and Fermi velocity", "method": {"name": "r²SCAN+rVV10", "program": "The DFT code and BoltzTraP2 26.3.1", "known_error": "In our tests on 28 metals, its plasma frequencies missed the measured ones by 13% in the median and were mostly too high, most of all in the magnets Fe and FeSn, at 1.7 and 2.6 times the measured."}, "notes": ["BoltzTraP2 interpolated the bands from 9724 irreducible k-points. The sums over the Fermi surface are at 300 K, without spin–orbit coupling, averaged over magnetic domains. The plasma frequency is Drude's, unscreened. All electrons are taken to have one mean free path λ, which isn't calculated. Correlations that make electrons heavier are left out.", "In reality an actinide's 5f bands are much changed by spin–orbit coupling and by correlation, which are left out, so these figures are only a rough guide wherever those bands reach the Fermi level.", "These are the figures of the magnetic order that is given, and can change much with that order.", "The remaining notes are on the crystal's structure and ground state.", "A partly filled 5f shell has several states in r²SCAN, and a calculation can end in one that is up to 0.1 eV per atom above the lowest, with another gap and another ranking of the magnetic orders. In our tests, r²SCAN's volumes for metals with moments on uranium ran from 4% too small to 7% too large.", "DFT can miss strong correlation in the 5f bands of uranium, so the real states at the Fermi level may be quite different.", "r²SCAN+rVV10 can give a metal moments that are too large, or that the real one lacks, and can choose the wrong order."], "caution": "The crystal's structure or ground state is in some doubt; see the notes after the results.", "structure": {"origin_choice": 2, "cell": {"a": 4.316, "c": 8.841}, "sites": [["U", "2c", 0.25, 0.25, 0.2799], ["Sb", "2a", 0.75, 0.25, 0], ["Sb", "2c", 0.25, 0.25, 0.6392]], "relaxed_in": "r²SCAN+rVV10", "starting_structure": "a measured one from the Crystallography Open Database"}, "values": {"plasma_frequency_eV": 2.13, "rms_fermi_velocity_1e5_m_per_s": 3.0, "resistivity_times_mean_free_path_1e-16_ohm_m2": 38.6, "lowest_plasma_frequency_eV": 1.14, "highest_plasma_frequency_eV": 2.48, "resistivity_times_mean_free_path_along_best_axis_1e-16_ohm_m2": 29.6, "resistivity_times_mean_free_path_along_worst_axis_1e-16_ohm_m2": 99.0}, "ground_state": {"method": "r²SCAN+rVV10", "program": "dft", "energy_above_hull_meV_per_atom": 0, "magnetic_order": "antiferromagnetic"}, "notes_on_the_results": {"notes": ["The plasma frequency is 2.48 eV in the ab plane and 1.14 along c, with a root mean square of 2.13. On their own k-mesh, these sums have 0.53 states per eV and atom at the Fermi level.", "The resistivity times λ is 29.6 × 10⁻¹⁶ Ω m² in the ab plane and 99.0 along c, with a harmonic mean of 38.6.", "The remaining notes are on the crystal's structure and ground state.", "The ground state's moments on uranium are the spins alone, without the orbital moments that spin–orbit coupling brings. The real moments on uranium, and their order, may be quite different, and in many such metals they vanish.", "In its magnetic order, a distortion strains the crystal by up to 1.5% and shifts atoms by up to 0.02 Å, which is averaged out in the structure that is given."]}, "run_times": {"this_property": ["r²SCAN+rVV10 single point with band energies, 29 runs (12 atoms, 256 k-points, spin-polarised): from 97 s (bands at 70 k-points) to 15 min (bands at 695 k-points) on 16 vCPUs (AMD EPYC), summing to 3.2 h.", "BoltzTraP2, band interpolation and Boltzmann transport, 4 runs (12 atoms, 18 bands): from 4 s (70 irreducible k-points) to 14 s (1,277 irreducible k-points) on 4 vCPUs (AMD EPYC), summing to 29 s.", "BoltzTraP2, band interpolation and Boltzmann transport, 2 runs (12 atoms, 18 bands): 34 s (3,503 irreducible k-points) and 6.2 min (9,724 irreducible k-points) on 32 vCPUs (AMD EPYC).", "Together these used 54 vCPU-hours."]}}